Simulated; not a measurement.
{"formula": "Cu2CoSiS4", "space_group": "I-42m", "property": "infrared spectrum", "method": {"name": "r²SCAN, from the harmonic vibrations at Γ and the Born charges, with those charges from Berry phases, and with the electronic permittivity in PBEsol+U (U = 3.32 eV on Co)", "program": "dft", "known_error": "In our tests of r²SCAN on 200 measured infrared and Raman lines of 41 crystals, half of the frequencies were within 1.6% and nine in ten within 7%, soft ones worst, but no intensity was compared with a measurement; none of those tests was on a magnet."}, "notes": ["By symmetry, the optical modes are 2A1 + 2B1, seen in Raman spectra alone; 4B2 + 6E, seen in both Raman and infrared spectra; and A2, seen in neither.", "Only a few kinds of bond are examined in naming a mode's motion, so it may also stretch others.", "The magnetic order has less symmetry than the atoms, and the modes are averaged over its domains, so any splitting that it causes is left out.", "The lines are at their harmonic, transverse frequencies. Stability away from Γ wasn't calculated. Intensities are areas, averaged over directions and for a mole of the formula as it's written. A relative one has the largest as 100, and is null where symmetry forbids the line. Brackets give the direction of the field that is absorbed. Only the main shares of the kinetic energy are given.", "The remaining notes are on the crystal's structure and ground state.", "r²SCAN can choose the wrong magnetic order, or give one to a crystal that really has none."], "caution": "Some of these results are doubtful; see the notes after them.", "structure": {"cell": {"a": 5.195, "c": 10.418}, "sites": [["Cu", "4d", 0, 0.5, 0.25], ["Co", "2a", 0, 0, 0], ["Si", "2b", 0, 0, 0.5], ["S", "8i", 0.2376, 0.2376, 0.3785]], "relaxed_in": "r²SCAN", "starting_structure": "a measured one from the Crystallography Open Database"}, "values": {"infrared_active_lines": 10, "strongest_line_cm-1": 474, "its_intensity_km_per_mol": 1273, "total_intensity_km_per_mol": 2233, "highest_polar_longitudinal_frequency_cm-1": 503, "lines": [{"frequency_cm-1": 94, "symmetry": "E (⊥ c)", "relative_intensity": 0, "raman_active": true, "kinetic_energy": "Cu 42%, Co 35%, S 20%"}, {"frequency_cm-1": 98, "symmetry": "B1", "relative_intensity": null, "raman_active": true, "kinetic_energy": "Cu 90%"}, {"frequency_cm-1": 121, "symmetry": "E (⊥ c)", "relative_intensity": 0, "raman_active": true, "kinetic_energy": "Cu 85%"}, {"frequency_cm-1": 144, "symmetry": "B2 (∥ c)", "relative_intensity": 0, "raman_active": true, "kinetic_energy": "Co 59%, Cu 22%"}, {"frequency_cm-1": 203, "symmetry": "B2 (∥ c)", "relative_intensity": 0, "raman_active": true, "kinetic_energy": "Cu 41%, S 36%, Si 21%", "motion": "stretches Cu–S"}, {"frequency_cm-1": 219, "symmetry": "E (⊥ c)", "relative_intensity": 10, "raman_active": true, "kinetic_energy": "S 36%, Co 30%, Cu 17%"}, {"frequency_cm-1": 288, "symmetry": "E (⊥ c)", "relative_intensity": 3, "raman_active": true, "kinetic_energy": "S 79%", "motion": "stretches Cu–S"}, {"frequency_cm-1": 298, "symmetry": "A2", "relative_intensity": null, "raman_active": false, "kinetic_energy": "S 100%", "motion": "stretches Cu–S"}, {"frequency_cm-1": 304, "symmetry": "E (⊥ c)", "relative_intensity": 24, "raman_active": true, "kinetic_energy": "S 79%, Co 15%"}, {"frequency_cm-1": 309, "symmetry": "A1", "relative_intensity": null, "raman_active": true, "kinetic_energy": "S 100%"}, {"frequency_cm-1": 339, "symmetry": "B2 (∥ c)", "relative_intensity": 4, "raman_active": true, "kinetic_energy": "S 75%, Co 22%"}, {"frequency_cm-1": 340, "symmetry": "B1", "relative_intensity": null, "raman_active": true, "kinetic_energy": "S 90%", "motion": "stretches Cu–S"}, {"frequency_cm-1": 372, "symmetry": "A1", "relative_intensity": null, "raman_active": true, "kinetic_energy": "S 100%"}, {"frequency_cm-1": 474, "symmetry": "E (⊥ c)", "relative_intensity": 100, "raman_active": true, "kinetic_energy": "Si 60%, S 40%", "motion": "stretches Si–S"}, {"frequency_cm-1": 488, "symmetry": "B2 (∥ c)", "relative_intensity": 32, "raman_active": true, "kinetic_energy": "Si 62%, S 37%", "motion": "stretches Si–S"}]}, "ground_state": {"method": "r²SCAN", "program": "dft", "energy_above_hull_meV_per_atom": 0, "magnetic_order": "antiferromagnetic"}, "notes_on_the_results": {"notes": ["HSE06 gave no electronic permittivity. The response to a field didn't converge with the k-points of our usual mesh, and no finer one was run. So PBEsol stood in for HSE06, with a U of 3.32 eV on Co. In our tests PBEsol+U's value was 8 to 34% above HSE06's in seven magnets, and 81% in one with a narrow gap, so it doesn't compare well with another crystal's in HSE06.", "The Born charges, as means over directions and each element's atoms, are 0.50 for Cu, 1.84 for Co, 3.13 for Si and −1.49 for S. A line's dipole needn't follow from the mean Born charges, since their principal values run from 1.00 to 2.26 for Co and from −2.50 to −0.86 for S.", "The remaining notes are on the crystal's structure and ground state.", "Without a U, the gap in r²SCAN of a compound with moments on an open d shell can be several times too narrow."]}, "run_times": {"this_property": ["r²SCAN finite-difference Γ-point phonons with their ground state (16 atoms, 98 k-points, spin-polarised): 28 min on 16 vCPUs (AMD EPYC).", "r²SCAN single point with Berry-phase polarisation, 25 runs (16 atoms, 7×7×7 k-mesh, spin-polarised): 2.6 to 11 min each on 16 vCPUs, summing to 2.4 h.", "HSE06 single point (16 atoms, 30 k-points, spin-polarised): 4.8 min on 16 vCPUs (AMD EPYC).", "HSE06 DFPT permittivity and Born charges with their ground state (16 atoms, 30 k-points, spin-polarised): 33 min on 32 vCPUs (AMD EPYC).", "PBEsol+U single point, 4 runs (16 atoms, spin-polarised): from 10 s (25 k-points, light settings) to 1.8 min (50 k-points) on 4 vCPUs, summing to 2.6 min.", "PBEsol+U single point (16 atoms, 144 k-points, spin-polarised): 36 s on 16 vCPUs (AMD EPYC).", "PBEsol+U search for the lowest filling of the orbitals, 2 runs (16 atoms, 15 k-points, spin-polarised, light settings): 9 to 10 s each on 4 vCPUs (AMD EPYC).", "PBEsol+U single point with band energies, 2 runs (16 atoms, 144 k-points, spin-polarised): 34 s (bands at 25 k-points) and 67 s (bands at 154 k-points) on 16 vCPUs (AMD EPYC).", "PBEsol+U DFPT permittivity and Born charges with their ground state (16 atoms, 98 k-points, 256-point k-mesh for the field's response in a reduced basis, spin-polarised): 8.6 min on 16 vCPUs (AMD EPYC).", "Together these used 68 vCPU-hours."]}}